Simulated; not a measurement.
{"formula": "NaLi2VBr6", "space_group": "R3", "property": "refractive index and optical absorption", "method": {"name": "r²SCAN+U+rVV10 by independent particles, moved to HSE06's gap, without excitons, local fields, phonons or spin–orbit coupling", "program": "dft", "known_error": "We have no test on magnets, and in our tests on 54 other crystals with direct gaps over 1.2 eV, it missed the refractive index measured below the gap by 3% on average."}, "notes": ["In a magnet one shift for all transitions is crude, and those within an ion's own shell, which colour many such crystals, are missing.", "The onsets share the error of HSE06's gap. In our tests on 44 magnetic insulators of 3d metals, HSE06 missed the measured gap, mostly an edge of absorption, by 0.7 eV on average, and was usually too wide.", "Coordinates of k are in the reciprocal axes of the conventional cell.", "The remaining notes are on the crystal's structure and ground state.", "In our tests on five chlorides and bromides, the gap in r²SCAN with a U was up to 1.5 eV too narrow.", "r²SCAN+U+rVV10 can choose the wrong magnetic order, or give one to a crystal that really has none."], "structure": {"cell": {"a": 6.751, "c": 18.594}, "sites": [["Na", "3a", 0, 0, 0], ["Li", "3a", 0, 0, 0.1872], ["Li", "3a", 0, 0, 0.6964], ["V", "3a", 0, 0, 0.5086], ["Br", "9b", 0.0171, 0.3461, 0.101], ["Br", "9b", 0.0418, 0.6868, 0.2586]], "relaxed_in": "r²SCAN+U+rVV10 (U = 1 eV on V)", "starting_structure": "a calculated one from the Alexandria database"}, "values": {"refractive_index_at_long_wavelengths": 1.91, "electronic_permittivity": 3.66, "refractive_index_at_589_nm": 2.0, "refractive_index_at_589_nm_by_polarisation": {"across c": 1.99, "along c": 2.01}, "birefringence_at_long_wavelengths": 0.009, "birefringence_at_589_nm": 0.022, "abbe_number": null, "onset_of_direct_absorption_at_1_per_μm_eV": 2.64, "onset_above_band_gap_eV": 0.09, "onset_of_direct_absorption_at_10_per_μm_eV": 4.3, "direct_absorption_at_589_nm_per_μm": 0, "efficiency_of_an_ideal_solar_cell_0.5_μm_thick_by_direct_absorption_percent": 9.3}, "ground_state": {"method": "r²SCAN+U+rVV10", "program": "dft", "energy_above_hull_meV_per_atom": 32, "magnetic_order": "ferromagnetic"}, "notes_on_the_results": {"notes": ["Every transition is moved up by 1.21 eV, which makes the least direct gap 2.64 eV, as in HSE06. The band gap in HSE06 is 2.55 eV, and without phonons nothing is absorbed between the two.", "The transition across r²SCAN+U+rVV10's least direct gap, at a point near k = (0.44, 0, 0.11), is weak: its Kane energy 2|p|²/m is 0.03 eV, as a mean over polarisations (0.00 across c and 0.08 along c). No transition at that point up to 3.0 eV higher has a mean Kane energy of 1 eV.", "The polarisations' onsets lie close together: their spread, from where one reaches 1 per μm to where all do, is 0.02 eV.", "Up to 10 eV, the mean ε₂, smoothed by 0.1 eV, has peaks of 0.77 at 3.4 eV, 1.8 at 4.7 eV, 2.8 at 5.6 eV and 3.0 at 6.2 eV.", "The mean index rises by 0.1213 from 656 to 486 nm, for an Abbe number of 8.2, which doesn't count, since the crystal absorbs at or near those wavelengths.", "Sunlight (AM1.5G) offers 5.6 mA/cm² above the band gap of 2.55 eV, of which a film 500 nm thick on a mirror, with no reflection at its front, absorbs 4.5 by direct transitions. With only the radiative loss of a perfect absorber with that gap, a film's efficiency would be 9.3%."]}, "run_times": {"this_property": ["HSE06 single point with band energies (10 atoms, 3×3×3 k-mesh, bands at 5 k-points, spin-polarised): 30 s on 16 vCPUs (Intel Xeon).", "r²SCAN+U+rVV10 single point with independent-particle optics (10 atoms, 200 k-points, 87 bands, k·p interpolation between the k-points, spin-polarised): 62 s on 16 vCPUs (Intel Xeon).", "r²SCAN+U+rVV10 single point with independent-particle optics (10 atoms, 200 k-points, 1 k-point for the optics, 21 empty bands, spin-polarised): 31 s on 16 vCPUs (Intel Xeon).", "Together these used 33 vCPU-minutes."]}}